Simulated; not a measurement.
{"formula": "C32H30Si2", "space_group": "P-1", "property": "band gap", "method": {"name": "HSE06, without phonons or spin–orbit coupling, but for the values that name the coupling", "program": "dft", "known_error": ""}, "notes": ["Coordinates of k are in the reciprocal axes of the conventional cell."], "structure": {"cell": {"a": 5.713, "b": 9.957, "c": 11.583, "alpha": 75.75, "beta": 77.11, "gamma": 85.03}, "sites": [["Si", "2i", 0.1021, 0.2656, 0.3818], ["C", "2i", 0.0034, 0.86, 0.8143], ["C", "2i", 0.005, 0.9293, 0.9064], ["C", "2i", 0.0132, 0.1961, 0.266], ["C", "2i", 0.1618, 0.9581, 0.081], ["C", "2i", 0.1673, 0.8865, 0.986], ["C", "2i", 0.1646, 0.671, 0.5177], ["C", "2i", 0.1812, 0.4171, 0.881], ["C", "2i", 0.1853, 0.3452, 0.7885], ["C", "2i", 0.2658, 0.1227, 0.4728], ["C", "2i", 0.3186, 0.4063, 0.3039], ["C", "2i", 0.3234, 0.9143, 0.159], ["C", "2i", 0.3332, 0.7756, 0.9749], ["C", "2i", 0.3353, 0.378, 0.9588], ["C", "2i", 0.3449, 0.2374, 0.7754], ["C", "2i", 0.4874, 0.8049, 0.1472], ["C", "2i", 0.4931, 0.7333, 0.0523], ["H", "2i", 0.0548, 0.5038, 0.8891], ["H", "2i", 0.0566, 0.3748, 0.7299], ["H", "2i", 0.1063, 0.6342, 0.4474], ["H", "2i", 0.1503, 0.0413, 0.5335], ["H", "2i", 0.2582, 0.4838, 0.231], ["H", "2i", 0.2634, 0.586, 0.5678], ["H", "2i", 0.2884, 0.7545, 0.4714], ["H", "2i", 0.321, 0.9688, 0.2296], ["H", "2i", 0.3554, 0.1661, 0.5288], ["H", "2i", 0.3536, 0.4603, 0.3695], ["H", "2i", 0.3361, 0.722, 0.9036], ["H", "2i", 0.3307, 0.4309, 0.0307], ["H", "2i", 0.344, 0.1796, 0.7074], ["H", "2i", 0.4063, 0.0756, 0.4127], ["H", "2i", 0.4903, 0.3617, 0.2642]], "relaxed_in": "r²SCAN+rVV10", "starting_structure": "a measured one from the Crystallography Open Database"}, "values": {"band_gap_eV": 0.91, "gap_type": "indirect", "valence_top_at": "Γ", "conduction_bottom_at": "zone-boundary point k = (0.5, 0, 0)", "least_direct_gap_eV": 1.01, "least_direct_gap_at": "zone-boundary point k = (0.5, 0, 0)", "band_gap_with_spin_orbit_eV": 0.91}, "ground_state": {"method": "r²SCAN+rVV10", "program": "dft", "energy_above_hull_meV_per_atom": 170, "band_gap_eV": 0.55, "magnetic_order": "none"}, "notes_on_the_results": {"notes": ["Spin–orbit coupling doesn't change the gap in r²SCAN on this structure, and so is taken not to change HSE06's."]}, "run_times": {"this_property": ["HSE06 single point with band energies (64 atoms, 20 k-points, bands at 8 k-points): 47 s on 32 vCPUs (Intel Xeon).", "r²SCAN single point, 2 runs (64 atoms): 4 s (16 k-points) and 21 s (72 k-points) on 16 vCPUs.", "r²SCAN single point with band energies, 2 runs (64 atoms, 54 k-points): 21 s (bands at 128 k-points) and 33 s (bands at 39 k-points) on 16 vCPUs.", "r²SCAN+SOC single point with band energies (64 atoms, 30 k-points, with a search for the band edges over many further k-points): 20 s on 16 vCPUs (AMD EPYC).", "Together these used 51 vCPU-minutes.", "Of these, the runs added for a study of the band edges with spin–orbit coupling (methods run: r²SCAN, r²SCAN+SOC) used 26 vCPU-minutes.", "A calculation may also rest on runs that weren't added for it."]}}